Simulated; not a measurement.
{"formula": "Y2CuAuO4", "space_group": "P-6m2", "property": "electronic permittivity and Born charges", "method": {"name": "HSE06 perturbation theory, with the ions held, on the structure from r²SCAN", "program": "dft", "known_error": "In our tests of HSE06 on 19 crystals without moments, the electronic permittivity was typically 2% from the measured one, and at worst 35% too low."}, "notes": ["The indices and the reflectance, at normal incidence, hold well below the gap and above the vibrations, and the polarisability is by Clausius and Mossotti's relation. A single permittivity is a mean over directions, and the single index and the reflectance follow from the mean electronic permittivity. The principal indices are listed lowest first, and the birefringence is their spread.", "Tensors have x along a and y in the plane of a and b, and a Born tensor is that of the atom at its site's listed position, with a row for each direction of the field. An element's sites are numbered in the structure's order.", "The structure's stability wasn't tested in HSE06.", "The values leave out spin–orbit coupling.", "The remaining notes are on the crystal's structure and ground state.", "r²SCAN binds monovalent Cu in oxides too weakly against divalent Cu and the metal, by about 0.1 eV for each Cu atom in our test against measurement. So it makes Cu₂O unstable against CuO and Cu, though the real one is stable.", "r²SCAN puts Cu's and Ag's filled d levels too high, so such a compound's gap is typically 0.8 to 1.5 eV too narrow, and can close."], "values": {"electronic_permittivity": 4.41, "refractive_index": 2.1, "principal_refractive_indices": [2.014, 2.142, 2.142], "birefringence": 0.129, "reflectance_below_the_gap": 0.126, "electronic_polarisability_Å3_per_formula_unit": 16.2, "electronic_permittivity_tensor": [[4.59, 0, 0], [0, 4.59, 0], [0, 0, 4.06]], "born_charges_e": [{"site": "Y", "mean": 3.92, "tensor": [[4.17, 0, 0], [0, 4.17, 0], [0, 0, 3.42]]}, {"site": "Cu", "mean": 0.5, "tensor": [[0.02, 0, 0], [0, 0.02, 0], [0, 0, 1.46]]}, {"site": "Au", "mean": 0.43, "tensor": [[-0.2, 0, 0], [0, -0.2, 0], [0, 0, 1.7]]}, {"site": "O1", "mean": -2.21, "tensor": [[-2.09, 0, 0], [0, -2.09, 0], [0, 0, -2.45]]}, {"site": "O2", "mean": -2.17, "tensor": [[-1.99, 0, 0], [0, -1.99, 0], [0, 0, -2.54]]}]}, "structure": {"cell": {"a": 3.545, "c": 11.691}, "sites": [["Y", "2g", 0, 0, 0.2421], ["Cu", "1c", "1/3", "2/3", 0], ["Au", "1f", "2/3", "1/3", 0.5], ["O", "2h", "1/3", "2/3", 0.1546], ["O", "2i", "2/3", "1/3", 0.3272]], "relaxed_in": "r²SCAN", "starting_structure": "a calculated one from the Open Quantum Materials Database"}, "ground_state": {"method": "r²SCAN", "program": "dft", "energy_above_hull_meV_per_atom": 95, "magnetic_order": "none"}, "run_times": {"this_property": ["HSE06 single point (8 atoms, 50 k-points): 9 s on 16 vCPUs (Intel Xeon).", "HSE06 DFPT permittivity and Born charges with their ground state (8 atoms, 50 k-points, further k-points of its own for the field's response): 59 s on 16 vCPUs (Intel Xeon).", "Together these used 18 vCPU-minutes."]}}